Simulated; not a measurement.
{"formula": "Na2Mn2Cl7", "space_group": "C2/m", "property": "altermagnetism and spin splitting", "method": {"name": "r²SCAN+U+rVV10 (U = 1.7 eV on Mn)", "program": "dft", "known_error": "Its classing of a given order agreed with a second analysis for all 137 antiferromagnets in our tests, so it is as sure as the calculated order and structure."}, "notes": ["These values belong to the calculated collinear order, which may well not be the real one, and another order would have others.", "In the calculated order, spins are opposed in all of the Mn–Mn pairs at 3.67 Å and in none at 4.74 Å. The real crystal's pattern can be another.", "The remaining notes are on the crystal's structure and ground state.", "In our tests on five chlorides and bromides, the gap in r²SCAN with a U was up to 1.5 eV too narrow.", "r²SCAN+U+rVV10 can choose the wrong magnetic order, or give one to a crystal that really has none."], "caution": "The crystal's structure or ground state is in some doubt; see the notes after the results.", "values": {"is_altermagnet": false, "largest_spin_moment_within_a_sphere_μB": 4.08}, "structure": {"cell": {"a": 7.77, "b": 11.742, "c": 6.501, "beta": 95.47}, "sites": [["Na", "4g", 0, 0.3029, 0], ["Mn", "4i", 0.2774, 0, 0.376], ["Cl", "2c", 0, 0, 0.5], ["Cl", "4i", 0.4239, 0, 0.732], ["Cl", "8j", 0.2362, 0.1816, 0.2437]], "relaxed_in": "r²SCAN+U+rVV10 (U = 1.7 eV on Mn)", "starting_structure": "a calculated one from the Alexandria database"}, "ground_state": {"method": "r²SCAN+U+rVV10", "program": "dft", "energy_above_hull_meV_per_atom": 76, "magnetic_order": "antiferromagnetic", "kind_of_order_is_decided_in_this_method": false}, "notes_on_the_results": {"notes": ["It isn't an altermagnet, since a translation takes one spin's atoms to the other's, which makes the two spins' bands the same at every k-point. None of the orders that were searched is one.", "The remaining notes are on the crystal's structure and ground state.", "The magnetic order is undecided, since the lowest states are too close to rank with confidence.", "The gap depends on the order: in r²SCAN+U+rVV10 and on the same k-points, another state, with a net moment of 9.0 μB per formula unit, has a gap that is 0.25 eV narrower."]}}